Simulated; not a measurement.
{"material": "amorphous La₀.₈Hf₀.₂O₁.₃₇N₀.₁₅ on 4H-SiC", "family": "amorphous insulators on GaN and silicon carbide", "design": {"channel": "4H-SiC", "host": "La", "guest": "Hf", "share": 0.2, "nitrogen": 0.1}, "what": "one periodic stack of partly crystallised La₀.₈Hf₀.₂O₁.₃₇N₀.₁₅ and 4H-SiC(0001), with two interfaces", "formula": "Hf7La28C120H24N6O59Si120", "method": "Quenched from the melt with the learned potential PET-MAD, and partly relaxed in r²SCAN with the channel's inner planes held. The barriers use this stack's line-up, HSE06 edges for the channel, and dielectric-dependent PBE0 edges for the vibrating glass. The channel is two mirrored halves, whose backs are capped with hydrogen and face each other across a gap.", "check_against_measurements": {"summary": "Barriers for holes were compared with 18 photoemission values from three groups, mostly of simple oxides on GaN. A change of insulator within one group's values was 0.63 eV off, against 1.03 eV for predicting no change, but among the metal oxides alone it was hardly better than predicting no change. Barriers for electrons failed the same check (1.6 eV off, no better than no change), and oxynitrides, the interface's own dipole and the other properties are unchecked.", "properties": {"barrier for holes": {"bar": "missed, with an error in a change of 0.63 eV, where 0.5 was allowed and predicting no change gives 1.03", "least_change_taken_as_resolved": "0.65 eV"}}, "failed": {"barrier for electrons": "an error in a change of 1.63 eV, against a bar of 0.50 and 1.60 for predicting no change"}}, "known_limit": "Against 12 measured cases on GaN and SiC, ten of this method's conduction edges were within about 0.8 eV, as often high as low. MgO's was about 3 eV too low, and that of an oxide of Al and Ti 1.5 eV too high. So a change in the barrier for electrons between insulators was no better than predicting none.", "caveats": ["By our own rule, a cell is partly crystallised if its cations' strongest Bragg peak is over half a perfect crystal's. Glassy ones have 0.15 to 0.4 of it, and some lie between.", "The hybrid's gaps of these glasses can miss those of real films by about 2 eV either way. Silica's is 9.9 eV against a measured 8.9 (Afanas'ev and Stesmans, 2000), and MgO's barriers on GaN are 2.3 eV for holes and 0.1 for electrons, against a measured 1.2 and 2.8 (Supardan and colleagues, 2019)."], "caution": "Some of these results are doubtful; see the notes after them.", "quench_ps": 13.8, "partly_crystallised": true, "strongest_bragg_peak_of_the_cations": 0.715, "barriers_ev": {"electrons": 0.652, "holes": 0.286}, "r2scan_gap_at_one_k_point_ev": 0.831, "largest_force_left_ev_angstrom": 0.099, "structure_from_learned_potential": {"lattice_angstrom": [[9.228, 5.328, 0.0], [-9.228, 5.328, 0.0], [0.0, 0.0, 45.801]], "sites_fractional": [["Si", 0.999, 0.4988, 0.5931], ["Si", 0.1663, 0.8354, 0.5991], ["Si", 0.9975, 0.9967, 0.5983], ["Si", 0.1708, 0.3407, 0.5987], ["Si", 0.3283, 0.6673, 0.5985], ["Si", 0.3341, 0.169, 0.6001], ["Si", 0.5015, 0.4997, 0.5979], ["Si", 0.6613, 0.8298, 0.6004], ["Si", 0.4983, 0.0011, 0.6006], ["Si", 0.6698, 0.3336, 0.6019], ["Si", 0.8372, 0.6652, 0.5971], ["Si", 0.8378, 0.1664, 0.5996], ["C", 0.165, 0.6692, 0.5838], ["C", 0.3332, 0.0018, 0.5855], ["C", 0.1665, 0.1683, 0.5858], ["C", 0.3363, 0.5041, 0.5843], ["C", 0.4977, 0.8342, 0.5858], ["C", 0.5018, 0.3323, 0.5855], ["C", 0.6685, 0.6673, 0.5851], ["C", 0.8302, 0.9967, 0.5854], ["C", 0.6684, 0.1664, 0.5866], ["C", 0.8306, 0.4966, 0.5837], ["C", 0.0014, 0.8335, 0.584], ["C", 0.0013, 0.3325, 0.5839], ["Si", 0.1665, 0.6675, 0.5428], ["Si", 0.3335, 0.0006, 0.544], ["Si", 0.167, 0.167, 0.544], ["Si", 0.3341, 0.5007, 0.5434], ["Si", 0.5, 0.8339, 0.5441], ["Si", 0.5004, 0.3326, 0.5441], ["Si", 0.6669, 0.6672, 0.5437], ["Si", 0.8321, 0.999, 0.5439], ["Si", 0.6665, 0.1665, 0.5446], ["Si", 0.8321, 0.4987, 0.5428], ["Si", 0.0006, 0.8337, 0.5432], ["Si", 1.0, 0.3328, 0.5429], ["C", 0.1667, 0.5, 0.5297], ["C", 0.3333, 0.8333, 0.5297], ["C", 0.1667, 1.0, 0.5297], ["C", 0.3333, 0.3333, 0.5297], ["C", 0.5, 0.6667, 0.5297], ["C", 0.5, 0.1667, 0.5297], ["C", 0.6667, 0.5, 0.5297], ["C", 0.8333, 0.8333, 0.5297], ["C", 0.6667, 1.0, 0.5297], ["C", 0.8333, 0.3333, 0.5297], ["C", 0.0, 0.6667, 0.5297], ["C", 0.0, 0.1667, 0.5297], ["Si", 0.1667, 0.5, 0.4884], ["Si", 0.3333, 0.8333, 0.4884], ["Si", 0.1667, 1.0, 0.4884], ["Si", 0.3333, 0.3333, 0.4884], ["Si", 0.5, 0.6667, 0.4884], ["Si", 0.5, 0.1667, 0.4884], ["Si", 0.6667, 0.5, 0.4884], ["Si", 0.8333, 0.8333, 0.4884], ["Si", 0.6667, 1.0, 0.4884], ["Si", 0.8333, 0.3333, 0.4884], ["Si", 0.0, 0.6667, 0.4884], ["Si", 0.0, 0.1667, 0.4884], ["C", 0.1667, 0.6667, 0.4746], ["C", 0.3333, 0.0, 0.4746], ["C", 0.1667, 0.1667, 0.4746], ["C", 0.3333, 0.5, 0.4746], ["C", 0.5, 0.8333, 0.4746], ["C", 0.5, 0.3333, 0.4746], ["C", 0.6667, 0.6667, 0.4746], ["C", 0.8333, 0.0, 0.4746], ["C", 0.6667, 0.1667, 0.4746], ["C", 0.8333, 0.5, 0.4746], ["C", 0.0, 0.8333, 0.4746], ["C", 0.0, 0.3333, 0.4746], ["Si", 0.1667, 0.6667, 0.4334], ["Si", 0.3333, 0.0, 0.4334], ["Si", 0.1667, 0.1667, 0.4334], ["Si", 0.3333, 0.5, 0.4334], ["Si", 0.5, 0.8333, 0.4334], ["Si", 0.5, 0.3333, 0.4334], ["Si", 0.6667, 0.6667, 0.4334], ["Si", 0.8333, 0.0, 0.4334], ["Si", 0.6667, 0.1667, 0.4334], ["Si", 0.8333, 0.5, 0.4334], ["Si", 0.0, 0.8333, 0.4334], ["Si", 0.0, 0.3333, 0.4334], ["C", 1.0, 0.5, 0.4198], ["C", 0.1667, 0.8333, 0.4198], ["C", 0.0, 0.0, 0.4198], ["C", 0.1667, 0.3333, 0.4198], ["C", 0.3333, 0.6667, 0.4198], ["C", 0.3333, 0.1667, 0.4198], ["C", 0.5, 0.5, 0.4198], ["C", 0.6667, 0.8333, 0.4198], ["C", 0.5, 1.0, 0.4198], ["C", 0.6667, 0.3333, 0.4198], ["C", 0.8333, 0.6667, 0.4198], ["C", 0.8333, 0.1667, 0.4198], ["Si", 1.0, 0.5, 0.3784], ["Si", 0.1667, 0.8333, 0.3784], ["Si", 0.0, 0.0, 0.3784], ["Si", 0.1667, 0.3333, 0.3784], ["Si", 0.3333, 0.6667, 0.3784], ["Si", 0.3333, 0.1667, 0.3784], ["Si", 0.5, 0.5, 0.3784], ["Si", 0.6667, 0.8333, 0.3784], ["Si", 0.5, 1.0, 0.3784], ["Si", 0.6667, 0.3333, 0.3784], ["Si", 0.8333, 0.6667, 0.3784], ["Si", 0.8333, 0.1667, 0.3784], ["C", 0.1667, 0.6667, 0.3647], ["C", 0.3333, 0.0, 0.3647], ["C", 0.1667, 0.1667, 0.3647], ["C", 0.3333, 0.5, 0.3647], ["C", 0.5, 0.8333, 0.3647], ["C", 0.5, 0.3333, 0.3647], ["C", 0.6667, 0.6667, 0.3647], ["C", 0.8333, 0.0, 0.3647], ["C", 0.6667, 0.1667, 0.3647], ["C", 0.8333, 0.5, 0.3647], ["C", 0.0, 0.8333, 0.3647], ["C", 0.0, 0.3333, 0.3647], ["H", 0.1667, 0.6667, 0.3413], ["H", 0.3333, 0.0, 0.3413], ["H", 0.1667, 0.1667, 0.3413], ["H", 0.3333, 0.5, 0.3413], ["H", 0.5, 0.8333, 0.3413], ["H", 0.5, 0.3333, 0.3413], ["H", 0.6667, 0.6667, 0.3413], ["H", 0.8333, 0.0, 0.3413], ["H", 0.6667, 0.1667, 0.3413], ["H", 0.8333, 0.5, 0.3413], ["H", 0.0, 0.8333, 0.3413], ["H", 0.0, 0.3333, 0.3413], ["Si", 0.9969, 0.4992, 0.998], ["Si", 0.171, 0.8302, 0.9996], ["Si", 0.011, 0.9949, 0.9958], ["Si", 0.1665, 0.3275, 0.9973], ["Si", 0.3322, 0.6622, 0.0], ["Si", 0.3342, 0.1644, 0.0068], ["Si", 0.4975, 0.4978, 1.0], ["Si", 0.6656, 0.8336, 0.9974], ["Si", 0.5036, 0.0031, 0.9992], ["Si", 0.6634, 0.3326, 0.0015], ["Si", 0.8267, 0.6641, 0.9978], ["Si", 0.8354, 0.1676, 0.0013], ["C", 0.1653, 0.6623, 0.0137], ["C", 0.3358, 0.9975, 0.0147], ["C", 0.1653, 0.163, 0.0143], ["C", 0.3311, 0.4953, 0.0136], ["C", 0.5003, 0.8339, 0.013], ["C", 0.4996, 0.3342, 0.0158], ["C", 0.664, 0.6669, 0.013], ["C", 0.838, 0.9982, 0.0114], ["C", 0.668, 0.1669, 0.0143], ["C", 0.8317, 0.5003, 0.0132], ["C", 0.9996, 0.8272, 0.0125], ["C", 0.0022, 0.3345, 0.0128], ["Si", 0.1658, 0.6654, 0.0546], ["Si", 0.3336, 0.9992, 0.0557], ["Si", 0.1658, 0.166, 0.0552], ["Si", 0.3326, 0.499, 0.0545], ["Si", 0.5004, 0.8334, 0.0543], ["Si", 0.4998, 0.3339, 0.0562], ["Si", 0.6663, 0.6673, 0.0543], ["Si", 0.8346, 0.9998, 0.0538], ["Si", 0.6674, 0.1665, 0.0553], ["Si", 0.8338, 0.5009, 0.0545], ["Si", 0.9994, 0.8321, 0.0539], ["Si", 0.0005, 0.3338, 0.0543], ["C", 0.1667, 0.5, 0.0686], ["C", 0.3333, 0.8333, 0.0686], ["C", 0.1667, 1.0, 0.0686], ["C", 0.3333, 0.3333, 0.0686], ["C", 0.5, 0.6667, 0.0686], ["C", 0.5, 0.1667, 0.0686], ["C", 0.6667, 0.5, 0.0686], ["C", 0.8333, 0.8333, 0.0686], ["C", 0.6667, 1.0, 0.0686], ["C", 0.8333, 0.3333, 0.0686], ["C", 0.0, 0.6667, 0.0686], ["C", 0.0, 0.1667, 0.0686], ["Si", 0.1667, 0.5, 0.1099], ["Si", 0.3333, 0.8333, 0.1099], ["Si", 0.1667, 1.0, 0.1099], ["Si", 0.3333, 0.3333, 0.1099], ["Si", 0.5, 0.6667, 0.1099], ["Si", 0.5, 0.1667, 0.1099], ["Si", 0.6667, 0.5, 0.1099], ["Si", 0.8333, 0.8333, 0.1099], ["Si", 0.6667, 1.0, 0.1099], ["Si", 0.8333, 0.3333, 0.1099], ["Si", 0.0, 0.6667, 0.1099], ["Si", 0.0, 0.1667, 0.1099], ["C", 0.1667, 0.6667, 0.1237], ["C", 0.3333, 0.0, 0.1237], ["C", 0.1667, 0.1667, 0.1237], ["C", 0.3333, 0.5, 0.1237], ["C", 0.5, 0.8333, 0.1237], ["C", 0.5, 0.3333, 0.1237], ["C", 0.6667, 0.6667, 0.1237], ["C", 0.8333, 0.0, 0.1237], ["C", 0.6667, 0.1667, 0.1237], ["C", 0.8333, 0.5, 0.1237], ["C", 0.0, 0.8333, 0.1237], ["C", 0.0, 0.3333, 0.1237], ["Si", 0.1667, 0.6667, 0.1649], ["Si", 0.3333, 0.0, 0.1649], ["Si", 0.1667, 0.1667, 0.1649], ["Si", 0.3333, 0.5, 0.1649], ["Si", 0.5, 0.8333, 0.1649], ["Si", 0.5, 0.3333, 0.1649], ["Si", 0.6667, 0.6667, 0.1649], ["Si", 0.8333, 0.0, 0.1649], ["Si", 0.6667, 0.1667, 0.1649], ["Si", 0.8333, 0.5, 0.1649], ["Si", 0.0, 0.8333, 0.1649], ["Si", 0.0, 0.3333, 0.1649], ["C", 1.0, 0.5, 0.1785], ["C", 0.1667, 0.8333, 0.1785], ["C", 0.0, 0.0, 0.1785], ["C", 0.1667, 0.3333, 0.1785], ["C", 0.3333, 0.6667, 0.1785], ["C", 0.3333, 0.1667, 0.1785], ["C", 0.5, 0.5, 0.1785], ["C", 0.6667, 0.8333, 0.1785], ["C", 0.5, 1.0, 0.1785], ["C", 0.6667, 0.3333, 0.1785], ["C", 0.8333, 0.6667, 0.1785], ["C", 0.8333, 0.1667, 0.1785], ["Si", 1.0, 0.5, 0.2199], ["Si", 0.1667, 0.8333, 0.2199], ["Si", 0.0, 0.0, 0.2199], ["Si", 0.1667, 0.3333, 0.2199], ["Si", 0.3333, 0.6667, 0.2199], ["Si", 0.3333, 0.1667, 0.2199], ["Si", 0.5, 0.5, 0.2199], ["Si", 0.6667, 0.8333, 0.2199], ["Si", 0.5, 1.0, 0.2199], ["Si", 0.6667, 0.3333, 0.2199], ["Si", 0.8333, 0.6667, 0.2199], ["Si", 0.8333, 0.1667, 0.2199], ["C", 0.1667, 0.6667, 0.2337], ["C", 0.3333, 0.0, 0.2337], ["C", 0.1667, 0.1667, 0.2337], ["C", 0.3333, 0.5, 0.2337], ["C", 0.5, 0.8333, 0.2337], ["C", 0.5, 0.3333, 0.2337], ["C", 0.6667, 0.6667, 0.2337], ["C", 0.8333, 0.0, 0.2337], ["C", 0.6667, 0.1667, 0.2337], ["C", 0.8333, 0.5, 0.2337], ["C", 0.0, 0.8333, 0.2337], ["C", 0.0, 0.3333, 0.2337], ["H", 0.1667, 0.6667, 0.257], ["H", 0.3333, 0.0, 0.257], ["H", 0.1667, 0.1667, 0.257], ["H", 0.3333, 0.5, 0.257], ["H", 0.5, 0.8333, 0.257], ["H", 0.5, 0.3333, 0.257], ["H", 0.6667, 0.6667, 0.257], ["H", 0.8333, 0.0, 0.257], ["H", 0.6667, 0.1667, 0.257], ["H", 0.8333, 0.5, 0.257], ["H", 0.0, 0.8333, 0.257], ["H", 0.0, 0.3333, 0.257], ["La", 0.7982, 0.5595, 0.7331], ["O", 0.1768, 0.0204, 0.6873], ["O", 0.3367, 0.173, 0.6364], ["O", 0.1697, 0.8352, 0.6349], ["La", 0.7694, 0.3376, 0.929], ["N", 0.1926, 0.4609, 0.8623], ["O", 0.5017, 0.4964, 0.6337], ["La", 0.0396, 0.743, 0.8014], ["O", 0.0362, 0.7887, 0.867], ["O", 0.3366, 0.371, 0.6851], ["O", 0.0842, 0.9831, 0.814], ["O", 0.7181, 0.0278, 0.8393], ["La", 0.9345, 0.2558, 0.864], ["O", 0.4576, 0.6723, 0.7198], ["Hf", 0.1209, 0.0084, 0.8622], ["O", 0.5389, 0.4708, 0.8476], ["La", 0.1667, 0.4682, 0.8054], ["O", 0.3044, 0.6639, 0.6334], ["O", 0.9165, 0.2672, 0.8026], ["O", 0.8954, 0.3771, 0.6943], ["La", 0.3057, 0.2107, 0.9419], ["O", 0.8071, 0.6597, 0.9622], ["O", 0.7844, 0.5495, 0.804], ["La", 0.8828, 0.0527, 0.9345], ["O", 0.7021, 0.7153, 0.8962], ["O", 0.5615, 0.2106, 0.8077], ["La", 0.4625, 0.8407, 0.9316], ["N", 0.9402, 0.2781, 0.9127], ["O", 0.645, 0.8122, 0.6362], ["La", 0.6039, 0.6082, 0.7971], ["O", 0.6644, 0.8423, 0.9618], ["La", 0.276, 0.7375, 0.741], ["O", 0.6825, 0.0968, 0.7228], ["La", 0.6852, 0.8815, 0.735], ["O", 0.9912, 0.984, 0.6337], ["O", 0.8937, 0.9899, 0.6977], ["La", 0.7001, 0.1551, 0.6699], ["O", 0.3184, 0.8398, 0.6932], ["Hf", 0.6874, 0.8649, 0.8676], ["O", 0.2197, 0.7206, 0.9099], ["La", 0.355, 0.4161, 0.7363], ["O", 0.4247, 0.5386, 0.9122], ["La", 0.1062, 0.1775, 0.666], ["O", 0.9296, 0.0695, 0.7564], ["La", 0.7956, 0.5955, 0.8614], ["O", 0.7782, 0.3507, 0.7622], ["O", 0.5406, 0.3559, 0.9114], ["La", 0.3201, 0.1849, 0.7995], ["O", 0.3327, 0.6556, 0.9649], ["O", 0.6742, 0.9747, 0.9029], ["Hf", 0.3126, 0.9773, 0.6657], ["O", 0.2559, 0.7157, 0.7998], ["O", 0.6236, 0.8492, 0.7843], ["La", 0.5269, 0.1783, 0.7412], ["O", 0.9865, 0.4956, 0.9625], ["O", 0.3504, 0.4182, 0.7924], ["O", 0.5618, 0.4293, 0.7532], ["O", 0.6385, 0.3258, 0.9671], ["La", 0.2165, 0.7104, 0.8611], ["Hf", 0.5229, 0.3585, 0.6636], ["La", 0.1669, 0.4783, 0.9288], ["O", 0.0594, 0.7371, 0.7525], ["O", 0.7659, 0.7807, 0.8342], ["O", 0.2691, 0.1608, 0.7493], ["O", 0.9494, 0.0312, 0.8722], ["O", 0.2759, 0.2095, 0.849], ["O", 0.4887, 0.0037, 0.6366], ["La", 0.0562, 0.9529, 0.7317], ["O", 0.4967, 0.4826, 0.9648], ["Hf", 0.4057, 0.5296, 0.8689], ["Hf", 0.782, 0.3579, 0.8084], ["N", 0.4716, 0.7386, 0.8569], ["O", 0.1757, 0.3604, 0.6336], ["La", 0.9758, 0.5613, 0.6607], ["N", 0.1651, 0.3061, 0.9609], ["O", 0.8225, 0.56, 0.9116], ["O", 0.7986, 0.7547, 0.7545], ["O", 0.5098, 0.0192, 0.9641], ["Hf", 0.6294, 0.5616, 0.9287], ["La", 0.488, 0.2205, 0.8648], ["O", 0.1978, 0.8366, 0.9651], ["O", 0.8575, 0.6594, 0.632], ["La", 0.4213, 0.6165, 0.6672], ["La", 0.0396, 0.7869, 0.929], ["O", 0.2187, 0.0492, 0.902], ["N", 0.6824, 0.3458, 0.6392], ["O", 0.8604, 0.1733, 0.6347], ["O", 0.9485, 0.7029, 0.6929], ["O", 0.1635, 0.4725, 0.7511], ["O", 0.9927, 0.5327, 0.8276], ["La", 0.8214, 0.7929, 0.6663], ["La", 0.4875, 0.9356, 0.8115], ["O", 0.6424, 0.5309, 0.6887], ["O", 0.3301, 0.9748, 0.845], ["O", 0.4898, 0.176, 0.687], ["O", 0.4039, 0.9674, 0.7647], ["La", 0.9247, 0.2772, 0.7407], ["La", 0.8685, 0.002, 0.8043], ["N", 0.0388, 0.9933, 0.9594], ["O", 0.7436, 0.3335, 0.8551]]}, "structure_after_r2scan": {"lattice_angstrom": [[9.228, 5.328, 0.0], [-9.228, 5.328, 0.0], [0.0, 0.0, 45.801]], "sites_fractional": [["Si", 0.9971, 0.4977, 0.5889], ["Si", 0.1659, 0.8398, 0.5982], ["Si", 0.9954, 0.9972, 0.5984], ["Si", 0.1707, 0.3405, 0.598], ["Si", 0.3268, 0.6665, 0.5984], ["Si", 0.332, 0.1691, 0.5997], ["Si", 0.5001, 0.5003, 0.5981], ["Si", 0.6602, 0.8289, 0.6004], ["Si", 0.4972, 0.0009, 0.6009], ["Si", 0.6648, 0.3333, 0.6017], ["Si", 0.8399, 0.6669, 0.5981], ["Si", 0.8352, 0.1642, 0.5987], ["C", 0.1627, 0.669, 0.584], ["C", 0.3339, 0.0031, 0.5852], ["C", 0.1646, 0.1679, 0.5856], ["C", 0.3357, 0.5048, 0.5841], ["C", 0.4963, 0.8337, 0.586], ["C", 0.4991, 0.333, 0.5853], ["C", 0.6693, 0.6668, 0.5857], ["C", 0.8284, 0.9958, 0.585], ["C", 0.6668, 0.1667, 0.5866], ["C", 0.8295, 0.4965, 0.5841], ["C", 0.0004, 0.835, 0.5838], ["C", 0.0002, 0.3324, 0.5836], ["Si", 0.1666, 0.6679, 0.5423], ["Si", 0.3337, 0.0013, 0.544], ["Si", 0.1668, 0.1668, 0.5441], ["Si", 0.3346, 0.501, 0.5434], ["Si", 0.5, 0.8338, 0.5443], ["Si", 0.4996, 0.3324, 0.5441], ["Si", 0.6675, 0.6674, 0.5441], ["Si", 0.8313, 0.9982, 0.5439], ["Si", 0.6657, 0.1659, 0.5447], ["Si", 0.8314, 0.4988, 0.5425], ["Si", 0.0001, 0.8343, 0.5432], ["Si", 0.9997, 0.3321, 0.5423], ["C", 0.1667, 0.5, 0.5297], ["C", 0.3333, 0.8333, 0.5297], ["C", 0.1667, 1.0, 0.5297], ["C", 0.3333, 0.3333, 0.5297], ["C", 0.5, 0.6667, 0.5297], ["C", 0.5, 0.1667, 0.5297], ["C", 0.6667, 0.5, 0.5297], ["C", 0.8333, 0.8333, 0.5297], ["C", 0.6667, 1.0, 0.5297], ["C", 0.8333, 0.3333, 0.5297], ["C", 0.0, 0.6667, 0.5297], ["C", 0.0, 0.1667, 0.5297], ["Si", 0.1667, 0.5, 0.4884], ["Si", 0.3333, 0.8333, 0.4884], ["Si", 0.1667, 1.0, 0.4884], ["Si", 0.3333, 0.3333, 0.4884], ["Si", 0.5, 0.6667, 0.4884], ["Si", 0.5, 0.1667, 0.4884], ["Si", 0.6667, 0.5, 0.4884], ["Si", 0.8333, 0.8333, 0.4884], ["Si", 0.6667, 1.0, 0.4884], ["Si", 0.8333, 0.3333, 0.4884], ["Si", 0.0, 0.6667, 0.4884], ["Si", 0.0, 0.1667, 0.4884], ["C", 0.1667, 0.6667, 0.4746], ["C", 0.3333, 0.0, 0.4746], ["C", 0.1667, 0.1667, 0.4746], ["C", 0.3333, 0.5, 0.4746], ["C", 0.5, 0.8333, 0.4746], ["C", 0.5, 0.3333, 0.4746], ["C", 0.6667, 0.6667, 0.4746], ["C", 0.8333, 0.0, 0.4746], ["C", 0.6667, 0.1667, 0.4746], ["C", 0.8333, 0.5, 0.4746], ["C", 0.0, 0.8333, 0.4746], ["C", 0.0, 0.3333, 0.4746], ["Si", 0.1667, 0.6667, 0.4334], ["Si", 0.3333, 0.0, 0.4334], ["Si", 0.1667, 0.1667, 0.4334], ["Si", 0.3333, 0.5, 0.4334], ["Si", 0.5, 0.8333, 0.4334], ["Si", 0.5, 0.3333, 0.4334], ["Si", 0.6667, 0.6667, 0.4334], ["Si", 0.8333, 0.0, 0.4334], ["Si", 0.6667, 0.1667, 0.4334], ["Si", 0.8333, 0.5, 0.4334], ["Si", 0.0, 0.8333, 0.4334], ["Si", 0.0, 0.3333, 0.4334], ["C", 1.0, 0.5, 0.4198], ["C", 0.1667, 0.8333, 0.4198], ["C", 0.0, 0.0, 0.4198], ["C", 0.1667, 0.3333, 0.4198], ["C", 0.3333, 0.6667, 0.4198], ["C", 0.3333, 0.1667, 0.4198], ["C", 0.5, 0.5, 0.4198], ["C", 0.6667, 0.8333, 0.4198], ["C", 0.5, 1.0, 0.4198], ["C", 0.6667, 0.3333, 0.4198], ["C", 0.8333, 0.6667, 0.4198], ["C", 0.8333, 0.1667, 0.4198], ["Si", 1.0, 0.5, 0.3784], ["Si", 0.1667, 0.8333, 0.3784], ["Si", 0.0, 0.0, 0.3784], ["Si", 0.1667, 0.3333, 0.3784], ["Si", 0.3333, 0.6667, 0.3784], ["Si", 0.3333, 0.1667, 0.3784], ["Si", 0.5, 0.5, 0.3784], ["Si", 0.6667, 0.8333, 0.3784], ["Si", 0.5, 1.0, 0.3784], ["Si", 0.6667, 0.3333, 0.3784], ["Si", 0.8333, 0.6667, 0.3784], ["Si", 0.8333, 0.1667, 0.3784], ["C", 0.1667, 0.6667, 0.3647], ["C", 0.3333, 0.0, 0.3647], ["C", 0.1667, 0.1667, 0.3647], ["C", 0.3333, 0.5, 0.3647], ["C", 0.5, 0.8333, 0.3647], ["C", 0.5, 0.3333, 0.3647], ["C", 0.6667, 0.6667, 0.3647], ["C", 0.8333, 0.0, 0.3647], ["C", 0.6667, 0.1667, 0.3647], ["C", 0.8333, 0.5, 0.3647], ["C", 0.0, 0.8333, 0.3647], ["C", 0.0, 0.3333, 0.3647], ["H", 0.1667, 0.6667, 0.3413], ["H", 0.3333, 0.0, 0.3413], ["H", 0.1667, 0.1667, 0.3413], ["H", 0.3333, 0.5, 0.3413], ["H", 0.5, 0.8333, 0.3413], ["H", 0.5, 0.3333, 0.3413], ["H", 0.6667, 0.6667, 0.3413], ["H", 0.8333, 0.0, 0.3413], ["H", 0.6667, 0.1667, 0.3413], ["H", 0.8333, 0.5, 0.3413], ["H", 0.0, 0.8333, 0.3413], ["H", 0.0, 0.3333, 0.3413], ["Si", 0.9984, 0.5016, 0.9985], ["Si", 0.1711, 0.831, 0.9993], ["Si", 0.0098, 0.9945, 0.9943], ["Si", 0.171, 0.3317, 0.9969], ["Si", 0.3316, 0.6619, 0.9997], ["Si", 0.334, 0.1649, 0.0106], ["Si", 0.4993, 0.502, 0.9994], ["Si", 0.6643, 0.8327, 0.9968], ["Si", 0.5043, 0.0025, 0.9997], ["Si", 0.6621, 0.3313, 0.0015], ["Si", 0.8276, 0.6637, 0.9973], ["Si", 0.8362, 0.1669, 0.0074], ["C", 0.1661, 0.6638, 0.0136], ["C", 0.3365, 0.9988, 0.0145], ["C", 0.1656, 0.1634, 0.0133], ["C", 0.3328, 0.4974, 0.0137], ["C", 0.5, 0.8332, 0.0129], ["C", 0.499, 0.3354, 0.0154], ["C", 0.6661, 0.6685, 0.0127], ["C", 0.8377, 0.9984, 0.0108], ["C", 0.6687, 0.1669, 0.0148], ["C", 0.8311, 0.4992, 0.013], ["C", 0.0001, 0.8286, 0.0119], ["C", 0.0037, 0.3352, 0.0126], ["Si", 0.1656, 0.6657, 0.0544], ["Si", 0.3333, 0.9982, 0.056], ["Si", 0.1657, 0.1661, 0.0552], ["Si", 0.3333, 0.4997, 0.0544], ["Si", 0.5, 0.8326, 0.0541], ["Si", 0.5003, 0.3353, 0.0564], ["Si", 0.666, 0.6674, 0.054], ["Si", 0.834, 0.9985, 0.0543], ["Si", 0.6672, 0.1666, 0.056], ["Si", 0.8337, 0.501, 0.0542], ["Si", 0.9993, 0.8317, 0.0535], ["Si", 0.0015, 0.335, 0.0549], ["C", 0.1667, 0.5, 0.0686], ["C", 0.3333, 0.8333, 0.0686], ["C", 0.1667, 1.0, 0.0686], ["C", 0.3333, 0.3333, 0.0686], ["C", 0.5, 0.6667, 0.0686], ["C", 0.5, 0.1667, 0.0686], ["C", 0.6667, 0.5, 0.0686], ["C", 0.8333, 0.8333, 0.0686], ["C", 0.6667, 1.0, 0.0686], ["C", 0.8333, 0.3333, 0.0686], ["C", 0.0, 0.6667, 0.0686], ["C", 0.0, 0.1667, 0.0686], ["Si", 0.1667, 0.5, 0.1099], ["Si", 0.3333, 0.8333, 0.1099], ["Si", 0.1667, 1.0, 0.1099], ["Si", 0.3333, 0.3333, 0.1099], ["Si", 0.5, 0.6667, 0.1099], ["Si", 0.5, 0.1667, 0.1099], ["Si", 0.6667, 0.5, 0.1099], ["Si", 0.8333, 0.8333, 0.1099], ["Si", 0.6667, 1.0, 0.1099], ["Si", 0.8333, 0.3333, 0.1099], ["Si", 0.0, 0.6667, 0.1099], ["Si", 0.0, 0.1667, 0.1099], ["C", 0.1667, 0.6667, 0.1237], ["C", 0.3333, 0.0, 0.1237], ["C", 0.1667, 0.1667, 0.1237], ["C", 0.3333, 0.5, 0.1237], ["C", 0.5, 0.8333, 0.1237], ["C", 0.5, 0.3333, 0.1237], ["C", 0.6667, 0.6667, 0.1237], ["C", 0.8333, 0.0, 0.1237], ["C", 0.6667, 0.1667, 0.1237], ["C", 0.8333, 0.5, 0.1237], ["C", 0.0, 0.8333, 0.1237], ["C", 0.0, 0.3333, 0.1237], ["Si", 0.1667, 0.6667, 0.1649], ["Si", 0.3333, 0.0, 0.1649], ["Si", 0.1667, 0.1667, 0.1649], ["Si", 0.3333, 0.5, 0.1649], ["Si", 0.5, 0.8333, 0.1649], ["Si", 0.5, 0.3333, 0.1649], ["Si", 0.6667, 0.6667, 0.1649], ["Si", 0.8333, 0.0, 0.1649], ["Si", 0.6667, 0.1667, 0.1649], ["Si", 0.8333, 0.5, 0.1649], ["Si", 0.0, 0.8333, 0.1649], ["Si", 0.0, 0.3333, 0.1649], ["C", 1.0, 0.5, 0.1785], ["C", 0.1667, 0.8333, 0.1785], ["C", 0.0, 0.0, 0.1785], ["C", 0.1667, 0.3333, 0.1785], ["C", 0.3333, 0.6667, 0.1785], ["C", 0.3333, 0.1667, 0.1785], ["C", 0.5, 0.5, 0.1785], ["C", 0.6667, 0.8333, 0.1785], ["C", 0.5, 1.0, 0.1785], ["C", 0.6667, 0.3333, 0.1785], ["C", 0.8333, 0.6667, 0.1785], ["C", 0.8333, 0.1667, 0.1785], ["Si", 1.0, 0.5, 0.2199], ["Si", 0.1667, 0.8333, 0.2199], ["Si", 0.0, 0.0, 0.2199], ["Si", 0.1667, 0.3333, 0.2199], ["Si", 0.3333, 0.6667, 0.2199], ["Si", 0.3333, 0.1667, 0.2199], ["Si", 0.5, 0.5, 0.2199], ["Si", 0.6667, 0.8333, 0.2199], ["Si", 0.5, 1.0, 0.2199], ["Si", 0.6667, 0.3333, 0.2199], ["Si", 0.8333, 0.6667, 0.2199], ["Si", 0.8333, 0.1667, 0.2199], ["C", 0.1667, 0.6667, 0.2337], ["C", 0.3333, 0.0, 0.2337], ["C", 0.1667, 0.1667, 0.2337], ["C", 0.3333, 0.5, 0.2337], ["C", 0.5, 0.8333, 0.2337], ["C", 0.5, 0.3333, 0.2337], ["C", 0.6667, 0.6667, 0.2337], ["C", 0.8333, 0.0, 0.2337], ["C", 0.6667, 0.1667, 0.2337], ["C", 0.8333, 0.5, 0.2337], ["C", 0.0, 0.8333, 0.2337], ["C", 0.0, 0.3333, 0.2337], ["H", 0.1667, 0.6667, 0.257], ["H", 0.3333, 0.0, 0.257], ["H", 0.1667, 0.1667, 0.257], ["H", 0.3333, 0.5, 0.257], ["H", 0.5, 0.8333, 0.257], ["H", 0.5, 0.3333, 0.257], ["H", 0.6667, 0.6667, 0.257], ["H", 0.8333, 0.0, 0.257], ["H", 0.6667, 0.1667, 0.257], ["H", 0.8333, 0.5, 0.257], ["H", 0.0, 0.8333, 0.257], ["H", 0.0, 0.3333, 0.257], ["La", 0.7971, 0.5918, 0.7369], ["O", 0.1719, 0.0285, 0.6867], ["O", 0.3326, 0.172, 0.6361], ["O", 0.1722, 0.8472, 0.6338], ["La", 0.7819, 0.3633, 0.931], ["N", 0.1758, 0.4676, 0.8632], ["O", 0.4953, 0.4967, 0.6339], ["La", 0.0454, 0.7812, 0.8019], ["O", 0.0514, 0.8184, 0.869], ["O", 0.3255, 0.3765, 0.6861], ["O", 0.0994, 0.0285, 0.8169], ["O", 0.7143, 0.0315, 0.8392], ["La", 0.9258, 0.2632, 0.8636], ["O", 0.4638, 0.6931, 0.718], ["Hf", 0.137, 0.0366, 0.8635], ["O", 0.554, 0.4748, 0.8454], ["La", 0.1652, 0.5013, 0.8042], ["O", 0.2949, 0.6622, 0.6331], ["O", 0.9199, 0.2953, 0.8039], ["O", 0.959, 0.3873, 0.6873], ["La", 0.317, 0.2211, 0.9428], ["O", 0.8096, 0.6547, 0.9617], ["O", 0.7952, 0.5746, 0.8004], ["La", 0.8735, 0.0383, 0.9273], ["O", 0.7093, 0.739, 0.898], ["O", 0.57, 0.2198, 0.7995], ["La", 0.4553, 0.844, 0.933], ["N", 0.9246, 0.2743, 0.9134], ["O", 0.6425, 0.8092, 0.6361], ["La", 0.6056, 0.6352, 0.7994], ["O", 0.6646, 0.8425, 0.9613], ["La", 0.2726, 0.7525, 0.7387], ["O", 0.7051, 0.139, 0.7188], ["La", 0.6793, 0.9138, 0.7353], ["O", 0.9869, 0.9849, 0.6338], ["O", 0.8811, 0.9893, 0.6973], ["La", 0.7126, 0.1834, 0.6673], ["O", 0.271, 0.8093, 0.6877], ["Hf", 0.6671, 0.8557, 0.8651], ["O", 0.2192, 0.7229, 0.9099], ["La", 0.3625, 0.4358, 0.7361], ["O", 0.4164, 0.5201, 0.9078], ["La", 0.0875, 0.1846, 0.6656], ["O", 0.9429, 0.1067, 0.7555], ["La", 0.8124, 0.6145, 0.8597], ["O", 0.7935, 0.3814, 0.7589], ["O", 0.5527, 0.364, 0.9126], ["La", 0.34, 0.2295, 0.8027], ["O", 0.3304, 0.6515, 0.9647], ["O", 0.6449, 0.965, 0.9001], ["Hf", 0.3101, 0.9894, 0.6652], ["O", 0.2581, 0.7529, 0.7978], ["O", 0.6365, 0.8717, 0.7856], ["La", 0.5384, 0.1983, 0.7415], ["O", 0.9917, 0.4969, 0.963], ["O", 0.3472, 0.447, 0.7973], ["O", 0.5609, 0.4586, 0.7576], ["O", 0.6257, 0.3114, 0.9676], ["La", 0.2236, 0.7218, 0.8611], ["Hf", 0.513, 0.3604, 0.6641], ["La", 0.1667, 0.4752, 0.9274], ["O", 0.0715, 0.7761, 0.7533], ["O", 0.7812, 0.8012, 0.8346], ["O", 0.2891, 0.1748, 0.7528], ["O", 0.9651, 0.0534, 0.8764], ["O", 0.2912, 0.2576, 0.8556], ["O", 0.4883, 0.0064, 0.6368], ["La", 0.0568, 0.9786, 0.7323], ["O", 0.5032, 0.4922, 0.964], ["Hf", 0.3794, 0.4959, 0.8647], ["Hf", 0.7822, 0.3787, 0.8053], ["N", 0.4655, 0.7165, 0.8502], ["O", 0.1746, 0.3614, 0.6326], ["La", 0.0382, 0.613, 0.6637], ["N", 0.1772, 0.3149, 0.9608], ["O", 0.8283, 0.5777, 0.9095], ["O", 0.8134, 0.7969, 0.756], ["O", 0.5177, 0.0238, 0.9649], ["Hf", 0.6332, 0.5736, 0.9272], ["La", 0.5015, 0.2368, 0.8673], ["O", 0.2038, 0.8427, 0.9649], ["O", 0.8701, 0.661, 0.6327], ["La", 0.4202, 0.6237, 0.667], ["La", 0.046, 0.801, 0.9281], ["O", 0.2427, 0.07, 0.903], ["N", 0.667, 0.3458, 0.6387], ["O", 0.8609, 0.1704, 0.6336], ["O", 0.9458, 0.705, 0.6951], ["O", 0.1778, 0.5003, 0.7509], ["O", 0.0035, 0.5756, 0.8294], ["La", 0.8206, 0.79, 0.6665], ["La", 0.4928, 0.9547, 0.8084], ["O", 0.6285, 0.5263, 0.6909], ["O", 0.338, 0.0146, 0.8436], ["O", 0.4827, 0.1766, 0.6871], ["O", 0.465, 0.9671, 0.7558], ["La", 0.9409, 0.3084, 0.7364], ["La", 0.8757, 0.0277, 0.8034], ["N", 0.0334, 0.9939, 0.958], ["O", 0.7451, 0.3471, 0.8511]]}, "definitions": "The barrier for holes is the channel's valence edge less the insulator's, and that for electrons is the insulator's conduction edge less the channel's. By our own rule, the glass's valence edge passes over one filled level for every 20 anions, which in oxides usually puts it 0.2 to 0.7 eV under the highest, and with nitrogen can put it further. Its conduction edge passes over up to as many empty levels that are spread over fewer than ten atoms.", "notes_on_the_results": {"caveats": ["Half or more of this design's stacks partly crystallised, so its mean barriers aren't those of a wholly amorphous insulator."]}, "run_times": ["r²SCAN and HSE06 on the channel's crystal (8 atoms): 8 s on 16 vCPUs (Intel Xeon).", "melt, quench and vibrations of the glass with PET-MAD, 6 runs (91 atoms): 1,690 to 2,629 s each on 4 vCPUs (AMD EPYC).", "r²SCAN relaxation of the glass in the DFT code, 6 runs (91 atoms): 607 to 926 s each on 16 vCPUs (AMD EPYC, Intel Xeon).", "levels of the glass in the DFT code, once with HSE06 and twice with dielectric-dependent PBE0, 6 runs (91 atoms): 350 to 591 s each on 16 vCPUs (AMD EPYC, Intel Xeon).", "melt and quench of the insulator on the channel with PET-MAD, 10 runs (268 atoms): 697 to 2,381 s each on 16 vCPUs (AMD EPYC, Intel Xeon).", "r²SCAN relaxation of the stack in the DFT code, 10 runs (364 atoms): 300 to 1,022 s each on 16 vCPUs (AMD EPYC)."]}